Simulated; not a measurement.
{"formula": "CrV2O6", "space_group": "Pc", "property": "a calculation that gave no result", "of": {"calculation": "magnetocrystalline anisotropy", "settings": {"functional": "r2SCAN", "self-consistent": false}}, "method": {"name": "magnetocrystalline anisotropy, for the crystal as relaxed in r²SCAN+U (U = 1 eV on Cr and 1 eV on V)", "program": "dft"}, "notes": ["The remaining notes are on the crystal's structure and ground state.", "In our tests on oxides, the gap in r²SCAN with a U missed measured ones by 0.5 eV on average, and was about as often too wide as too narrow.", "r²SCAN+U can choose the wrong magnetic order, or give one to a crystal that really has none.", "With a U, an order of the d orbitals can distort a crystal far more than it really does."], "structure": {"cell": {"a": 4.529, "b": 4.522, "c": 9.808, "beta": 117.08}, "sites": [["Cr", "2a", 0, 0.2366, 0], ["V", "2a", 0.3284, 0.2049, 0.3316], ["V", "2a", 0.6534, 0.3012, 0.6601], ["O", "2a", 0.03, 0.047, 0.8288], ["O", "2a", 0.3158, 0.4525, 0.505], ["O", "2a", 0.3685, 0.0441, 0.1683], ["O", "2a", 0.6349, 0.4422, 0.8236], ["O", "2a", 0.6979, 0.0595, 0.5027], ["O", "2a", 0.9689, 0.449, 0.1673]], "relaxed_in": "r²SCAN+U (U = 1 eV on Cr and 1 eV on V)", "starting_structure": "a guess, made by putting other elements into another crystal's structure, and relaxing or resizing it with learned potentials"}, "ground_state": {"method": "r²SCAN+U", "program": "dft", "energy_above_hull_meV_per_atom": 30, "magnetic_order": "ferromagnetic"}, "notes_on_the_results": {"notes": ["The anisotropy is not settled, since the spins' response to spin–orbit coupling comes out unstable. An unstable response may be the method's fault, or the calculated collinear order may be no minimum.", "The remaining notes are on the crystal's structure and ground state.", "The crystal's relaxation began in space group P2_1/c with 18 atoms in the primitive cell, and didn't keep that symmetry."]}, "run_times": {"this_calculation": ["r²SCAN single point with force-theorem magnetic anisotropy, stopped by an error, 3 runs (18 atoms, 90 k-points, spin-polarised): 64 s to 1.9 min each on 16 vCPUs (AMD EPYC), summing to 4.1 min."]}}